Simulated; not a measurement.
{"formula": "Fr3MnCl5", "space_group": "I4/mcm", "property": "effective masses", "method": {"name": "r²SCAN+U+rVV10 without spin–orbit coupling or phonons, as the bare bands' conductivity masses, averaged over each edge's carriers at 300 K", "program": "The DFT code and BoltzTraP2 26.3.1"}, "notes": ["A carrier's mass is the harmonic mean over directions.", "The distance to the next band is the least at one k-point, among the states within 0.1 eV of the edge.", "A density-of-states mass is that of one band with both spins which would hold as many carriers.", "Spin–orbit coupling on its heavy atoms can change the masses markedly.", "Spin–orbit coupling splits a degenerate valence top, and can make the holes' density-of-states mass lighter.", "The moments are held in their order, which a real crystal may have lost at 300 K. Another order, even of nearly the same energy, can halve or double a heavy mass.", "These masses can depend strongly on the U, and with the same U two codes differed by a quarter in one of our tests. Real carriers in such a crystal may hop as small polarons, which are left out.", "The remaining notes are on the crystal's structure and ground state.", "Nearly all the compounds of Fr from which the hull is built are copies of like elements' compounds, so a missing competing phase is likelier than usual.", "In our tests on five chlorides and bromides, the gap in r²SCAN with a U was up to 1.5 eV too narrow.", "r²SCAN+U+rVV10 can choose the wrong magnetic order, or give one to a crystal that really has none."], "caution": "Some of these results are doubtful; see the notes after them.", "values": {"electron_mass_mₑ": 0.37, "electron_masses_by_direction_mₑ": {"in the ab plane": 0.38, "along c": 0.35}, "electron_density_of_states_mass_mₑ": 0.23, "effective_density_of_conduction_states_at_300_K_per_cm3": 2.7e+18, "conduction_bottom_at": "Γ", "distance_to_the_next_conduction_band_of_its_spin_eV": 1.69, "distance_to_the_conduction_bottom_of_the_other_spin_eV": 0.29, "hole_mass_mₑ": 3.5, "hole_masses_by_direction_mₑ": {"in the ab plane": 2.6, "along c": 9.8}, "hole_density_of_states_mass_mₑ": 4.2, "effective_density_of_valence_states_at_300_K_per_cm3": 2.1e+20, "valence_top_at": "Γ", "distance_to_the_next_valence_band_of_its_spin_eV": 0.0, "distance_to_the_valence_top_of_the_other_spin_eV": 0.07}, "structure": {"cell": {"a": 9.26, "c": 14.93}, "sites": [["Fr", "4a", 0, 0, 0.25], ["Fr", "8h", 0.16, 0.66, 0], ["Mn", "4b", 0, 0.5, 0.25], ["Cl", "4c", 0, 0, 0], ["Cl", "16l", 0.1454, 0.6454, 0.3428]], "relaxed_in": "r²SCAN+U+rVV10 (U = 1.7 eV on Mn)", "starting_structure": "a guess, made by putting other elements into another crystal's structure, with its cell estimated from like compounds, by learned potentials and a fit to DFT's volumes"}, "ground_state": {"method": "r²SCAN+U+rVV10", "program": "dft", "energy_above_hull_meV_per_atom": 17, "magnetic_order": "ferromagnetic", "kind_of_order_is_decided_in_this_method": false}, "notes_on_the_results": {"notes": ["Two bands of one spin meet at the valence top, to within 5 meV.", "The remaining notes are on the crystal's structure and ground state.", "The magnetic order is undecided, since the lowest states are too close to rank with confidence.", "The gap depends on the order: in r²SCAN+U+rVV10 and on the same k-points, another state, with opposed spins and no net moment, has a gap that is 0.16 eV wider."], "on_the_method": {"known_error": "We have no test on magnets or on bands as narrow as its holes', whose masses depend strongly on the functional and the U, and whose real carriers often hop as small polarons."}}, "run_times": {"this_property": ["r²SCAN+U+rVV10 single point with band energies, 6 runs (18 atoms, 75 k-points, spin-polarised): from 72 s (bands at 18 k-points) to 5.7 min (bands at 320 k-points) on 16 vCPUs (Intel Xeon), summing to 19 min.", "BoltzTraP2, band interpolation and Boltzmann transport (18 atoms, 23 bands, 373 irreducible k-points): 14 s on 4 vCPUs (AMD EPYC).", "Together these used 5.2 vCPU-hours."]}}